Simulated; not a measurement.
{"material": "amorphous Al₃O₃N", "defect": "Au in place of Al", "method": "These results are calculated by density functional theory, in the hybrid HSE06 unless a key names another functional. The film is modelled by 6 periodic cells, with no surface, which were chosen from 12 for a low energy and a wide gap. First the learned potential PET-MAD-S 1.6 quenched them from the melt at about 60 K/ps, with springs to keep hot anions from pairing. r²SCAN then aged each by keeping whichever of over 100 local disturbances lowered it, and r²SCAN+rVV10 relaxed it to zero stress. Plain r²SCAN then relaxed its atoms once more. Each site is a random Al atom of a cell. The film only relaxes about the defect, and isn't melted or annealed with it, so an impurity that was there during growth may be bonded otherwise. Our plane-wave PAW DFT code relaxed each charge at fixed volume and spin, first in r²SCAN (500 eV) from distorted starts and from the neighbouring charges' structures, and then in HSE06 (450 eV) from the best of those, at the k-point (¼, ¼, ¼), with Γ too for the band edges. Spin–orbit coupling and zero-point motion are left out. Charged cells have Kumagai and Oba's correction, and vertical levels that of Gake et al., both in our own code, with the film's dielectric constants from perturbation theory in r²SCAN, at Γ in one to three of its cells.", "known_error": "In our tests, mostly on vacancies, H and main-group guests in oxides and nitrides, a site's thermodynamic level in HSE06 moved by 0.05 eV in VASP at the same structures (root mean square), by 0.2 in a cell four times as large, and by 0.2 with 60% more starts, which moved a mean of six sites by 0.1. Most hardly moved, and a few by 1 eV or more. Those starts moved HSE06's vertical levels by 0.4 eV, and formation energies in both HSE06 and r²SCAN by 0.2, apart from two sites in Si₃N₄. Where we compared them, HSE06's gaps of such cells lay from about 1.5 eV under measured ones (SiO₂ and AlN) to about 1 over (Nb₂O₅), so whether a level near an edge is in a real film's gap isn't settled.", "check_against_measurements": "We found no measured level of an identified defect in an amorphous nitride. In HSE06, eleven vertical levels in amorphous oxides were 0.9 eV from measured absorption, photoemission and detrapping energies (root mean square), which misses our bar of 0.6, though an absorption also has the attraction that these leave out. The error in a change was 1.2 eV, against 2.1 for predicting none. HSE06's thermodynamic levels in two silicate glasses failed against redox potentials in melts: under 80% of pairs were in order, and changes were worse than predicting none. A melt compensates each charge and these cells don't, and the errors follow the defect's charge, by about 1 eV for each unit.", "definitions": "A level is the Fermi level at which two relaxed charges are equal in energy, whatever barrier lies between them. A vertical level keeps the atoms of its first charge, and has no attraction between electron and hole. Each method's edges are its own highest filled and lowest empty levels of the same cell with nothing added. They can be tail states, and they and the film's own traps can lie on the miscoordinated atoms that a fast quench leaves. U is the level at which a charge gains an electron less that at which it loses one. It is given only at sites where every carrier is on or beside the defect, and the spin on the Au changes in both steps with no bond between anions made or broken, so its mean needn't be the difference of the mean levels. A carrier counts as spread if under about half of it lies in a sphere of 15 atoms' volume. So small a cell can't hold a shallow, hydrogen-like state. A state with no unpaired electron is spin-restricted. Each method has its own state of each charge, which is the lowest that it found, except that one with a spread carrier has to be 0.7 eV lower to count, and one with a carrier trapped elsewhere 0.5 eV. Charges that weren't tried can be lower, as the film itself can trap further carriers. A bond is any contact within 0.45 Å of the covalent radii's sum that no third atom bridges at over 80°. Formation energies have the Fermi level at the method's own valence edge, and exchange atoms with fcc Au and fcc Al. They leave out what the glass itself gained, where undoing the defect shows a gain. If the Au held all the change, its formal valence would be the charge plus 3. An atom's spin or share is that in its Voronoi cell.", "charges_tried": ["+1", "0", "−1", "−2"], "site": "4 of 6", "place_angstrom": [1.64, 0.78, 2.92], "bonds_of_the_Al_that_was_there_in_r2scan": "O at 1.77, O at 1.80, N at 1.83, N at 1.87 Å", "the_host_cells_atoms_by_number_of_bonds_in_r2scan": {"Al": {"4": 29, "5": 16, "6": 3}, "N": {"4": 16}, "O": {"2": 1, "3": 42, "4": 5}}, "structure_before_relaxing_made_from_the_r2scan_host": {"lattice_angstrom": [[10.867, 0.032, 0.323], [0.03, 10.801, -0.168], [0.323, -0.176, 10.201]], "positions_angstrom": {"Al1": [8.42, 8.91, 3.01], "Al2": [0.63, 2.0, 0.18], "Al3": [10.52, 3.15, 3.04], "Al4": [3.74, 2.81, 6.39], "Al5": [0.48, 2.15, 5.44], "Al6": [8.41, 2.18, 0.56], "Al7": [3.02, 9.29, 7.43], "Al8": [0.79, 8.42, 1.9], "Al9": [9.64, 0.37, 3.91], "Al10": [4.62, 0.62, 4.37], "Al11": [5.89, 6.24, 8.7], "Al12": [7.12, 0.66, 9.19], "Al13": [9.98, 8.2, 4.77], "Al14": [3.56, 6.54, 3.0], "Al15": [8.2, 8.59, 8.22], "Al16": [5.69, 3.24, 8.76], "Al17": [5.46, 9.63, 2.67], "Al18": [10.38, 7.27, 10.14], "Al19": [1.35, 10.23, -0.14], "Al20": [2.68, 3.59, 2.05], "Al21": [4.5, 5.79, 6.05], "Al22": [10.77, 0.24, 8.13], "Al23": [1.92, 7.55, 5.52], "Al24": [1.2, 6.35, 7.61], "Al25": [5.73, 9.75, 7.4], "Al26": [9.29, 10.25, 0.43], "Al27": [5.04, 4.09, 3.75], "Al28": [6.62, 2.37, 5.86], "Al29": [2.7, 4.02, 9.02], "Al30": [7.94, 3.29, 3.18], "Al31": [1.66, 10.26, 5.07], "Al32": [8.18, 10.51, 6.19], "Al33": [10.55, 4.17, 10.3], "Al34": [7.48, 7.21, 5.86], "Al35": [6.42, 7.04, 2.78], "Al36": [2.02, 4.36, 4.89], "Al37": [6.06, 8.9, 0.35], "Al38": [4.64, 8.32, 5.11], "Al39": [8.88, 5.59, 8.17], "Al40": [1.63, 6.01, 0.58], "Al41": [3.98, 1.18, 9.07], "Al42": [7.18, 4.75, 0.64], "Al43": [5.55, 2.03, 1.54], "Al44": [8.78, 2.62, 7.37], "Al45": [3.51, 8.38, 0.39], "Al46": [9.34, 6.14, 2.41], "Al47": [10.34, 5.14, 5.7], "N48": [0.23, 3.69, 4.44], "N49": [5.63, 1.62, 9.89], "N50": [10.05, 7.76, 2.96], "N51": [3.91, 2.9, 8.22], "N52": [7.1, 3.12, 1.54], "N53": [10.97, 0.22, 9.98], "N54": [10.61, 5.93, 0.98], "N55": [6.92, 8.76, 1.93], "N56": [2.43, 7.35, 1.59], "N57": [1.17, 5.76, 5.88], "N58": [7.54, 6.77, 7.94], "N59": [4.01, 4.24, 5.27], "N60": [8.91, 9.77, 4.66], "N61": [9.94, 2.92, 1.15], "N62": [0.44, 0.64, 4.34], "N63": [1.34, 2.36, 2.03], "O64": [7.81, 0.49, 0.48], "O65": [2.09, 2.67, 5.9], "O66": [2.11, 5.72, 8.95], "O67": [8.9, 4.61, 9.66], "O68": [4.2, 10.71, 7.72], "O69": [7.63, 6.11, 1.67], "O70": [6.78, 3.27, 7.34], "O71": [4.57, 9.62, 1.08], "O72": [3.02, 9.17, 5.45], "O73": [9.3, 10.03, 7.61], "O74": [10.4, 6.51, 8.54], "O75": [9.11, 2.01, 3.49], "O76": [2.49, 4.97, 3.18], "O77": [5.52, 0.72, 2.81], "O78": [7.65, 7.43, 4.01], "O79": [5.82, 6.76, 5.47], "O80": [5.45, 9.88, 4.54], "O81": [2.95, 9.04, 9.32], "O82": [6.18, 4.7, 9.68], "O83": [9.08, 8.48, 9.84], "O84": [1.08, 3.29, 9.18], "O85": [6.74, 9.51, 9.01], "O86": [9.31, 4.34, 6.97], "O87": [0.32, 8.61, 0.16], "O88": [7.3, 8.9, 6.58], "O89": [1.45, 10.5, 6.86], "O90": [1.86, 7.89, 7.26], "O91": [5.19, 5.62, 2.85], "O92": [9.16, 4.6, 3.26], "O93": [9.42, 10.27, 2.18], "O94": [5.35, 7.35, 9.99], "O95": [3.42, 6.83, 4.88], "O96": [2.98, 11.21, 3.88], "O97": [8.21, 1.59, 5.94], "O98": [1.47, 10.12, 1.73], "O99": [6.74, 0.4, 7.42], "O100": [2.67, 4.52, 0.56], "O101": [4.75, 7.98, 3.2], "O102": [4.67, 8.42, 7.0], "O103": [4.6, 5.6, 7.75], "O104": [4.98, 1.72, 5.66], "O105": [6.62, 3.4, 4.35], "O106": [4.33, 3.03, 2.46], "O107": [2.53, 0.9, 10.01], "O108": [0.8, 8.6, 4.63], "O109": [8.37, 2.02, 8.99], "O110": [9.38, 6.77, 5.74], "O111": [10.42, 1.8, 7.26], "Au112": [1.64, 0.78, 2.92]}}, "gap_in_hse06_ev": 4.61, "gap_in_r2scan_ev": 3.72, "levels": [{"charges": "+1/0", "above_valence_edge_in_hse06_ev": 0.7, "below_conduction_edge_in_hse06_ev": 3.9, "above_valence_edge_in_r2scan_ev": 0.21, "notes_on_hse06": ["Here the spin changes on the atoms beside the Au, and hardly on the Au itself."]}, {"charges": "0/−1", "above_valence_edge_in_hse06_ev": 2.25, "below_conduction_edge_in_hse06_ev": 2.35, "above_valence_edge_in_r2scan_ev": 1.62}, {"charges": "−1/−2", "above_valence_edge_in_hse06_ev": 2.73, "below_conduction_edge_in_hse06_ev": 1.87, "above_valence_edge_in_r2scan_ev": 2.18}], "vertical_levels": [{"from_charge": "+1", "to_charge": "0", "above_valence_edge_in_hse06_ev": 2.64, "below_conduction_edge_in_hse06_ev": 1.96}, {"from_charge": "0", "to_charge": "−1", "above_valence_edge_in_hse06_ev": 4.27, "below_conduction_edge_in_hse06_ev": 0.34}, {"from_charge": "−1", "to_charge": "0", "above_valence_edge_in_hse06_ev": 0.97, "below_conduction_edge_in_hse06_ev": 3.63}, {"from_charge": "−1", "to_charge": "−2", "above_valence_edge_in_hse06_ev": 4.18, "below_conduction_edge_in_hse06_ev": 0.42}, {"from_charge": "−2", "to_charge": "−1", "above_valence_edge_in_hse06_ev": 1.1, "below_conduction_edge_in_hse06_ev": 3.5}], "u_by_charge_in_hse06_ev": {"−1": 0.48}, "states_in_hse06": [{"charge": "+1", "unpaired_electrons": 1, "carriers": "on or beside the defect", "lowest_of_the_charges_tried_at_fermi_levels": "below 0.70 eV", "formation_energy_in_r2scan_ev": 7.93, "correction_included_in_hse06_ev": 0.4, "bonds_of_the_added_Au": "N at 1.91, O at 1.99, N at 2.07, O at 2.35, O at 2.44 Å", "atoms_with_most_spin": [{"atom": "N63", "spin": 0.72, "from_the_added_atom_angstrom": 1.9, "bonds": "Al at 1.82, Al at 1.86, Au at 1.91 Å"}, {"atom": "N48", "spin": 0.13, "from_the_added_atom_angstrom": 3.7, "bonds": "Al at 1.85, Al at 1.86, Al at 1.90, Al at 2.02 Å"}], "other_minima": [{"uncorrected_energy_over_this_in_hse06_ev": -0.12, "unpaired_electrons": 1, "carriers": "some trapped elsewhere in the film"}, {"uncorrected_energy_over_this_in_hse06_ev": 0.17, "unpaired_electrons": 1}, {"uncorrected_energy_over_this_in_hse06_ev": 1.03, "unpaired_electrons": 3, "carriers": "some trapped elsewhere in the film"}, {"uncorrected_energy_over_this_in_hse06_ev": 1.11, "unpaired_electrons": 3, "carriers": "some trapped elsewhere in the film"}], "unpaired_electrons_tried_in_either_method": [1, 3], "starts": {"HSE06": 7, "r²SCAN": 20}, "largest_force_ev_per_angstrom": 0.021, "relaxed_positions_of_atoms_that_moved_over_0.15_angstrom": {"Al2": [0.49, 1.89, -0.21], "Al3": [10.41, 3.25, 3.08], "Al8": [0.8, 8.26, 1.94], "Al19": [1.24, 9.98, -0.15], "Al20": [2.84, 3.81, 2.08], "Al22": [10.76, 0.11, 7.95], "Al31": [1.82, 10.3, 4.89], "N53": [11.01, 0.06, 9.81], "N61": [10.05, 2.79, 1.1], "N62": [0.5, 0.67, 4.14], "N63": [1.33, 2.84, 2.42], "O84": [1.03, 3.26, 9.03], "O87": [0.32, 8.43, 0.14], "O89": [1.46, 10.53, 6.68], "O96": [3.06, 11.23, 4.03], "O98": [1.58, 9.84, 1.65], "O107": [2.49, 1.03, 10.32], "O108": [0.87, 8.59, 4.49], "O111": [10.42, 1.7, 7.14], "Au112": [1.51, 0.94, 2.35]}}, {"charge": "0", "unpaired_electrons": 0, "carriers": "on or beside the defect", "lowest_of_the_charges_tried_at_fermi_levels": "above 0.70 eV and below 2.25 eV", "formation_energy_in_r2scan_ev": 8.14, "bonds_of_the_added_Au": "N at 1.97, O at 1.97, N at 2.06, O at 2.20 Å", "other_minima": [{"uncorrected_energy_over_this_in_hse06_ev": 0.29, "unpaired_electrons": 0}, {"uncorrected_energy_over_this_in_hse06_ev": 0.85, "unpaired_electrons": 2}], "unpaired_electrons_tried_in_either_method": [0, 2], "starts": {"HSE06": 3, "r²SCAN": 21}, "largest_force_ev_per_angstrom": 0.017, "relaxed_positions_of_atoms_that_moved_over_0.15_angstrom": {"Al4": [3.78, 2.98, 6.42], "Al7": [2.77, 9.39, 7.52], "Al9": [9.79, 0.39, 3.82], "Al10": [4.74, 0.7, 4.45], "Al11": [5.89, 6.23, 8.92], "Al20": [2.63, 3.75, 1.96], "Al21": [4.59, 6.12, 6.33], "Al25": [5.77, 9.57, 7.27], "Al27": [5.51, 4.72, 4.44], "Al38": [4.48, 8.52, 4.93], "Al45": [3.24, 8.75, 0.75], "N59": [4.01, 4.5, 5.47], "N60": [9.05, 9.84, 4.66], "N62": [0.62, 0.75, 4.26], "N63": [1.16, 2.64, 1.89], "O68": [4.23, 10.48, 7.71], "O71": [4.63, 9.79, 1.09], "O72": [3.01, 9.18, 5.66], "O78": [7.48, 7.56, 4.08], "O79": [6.2, 5.92, 5.56], "O88": [7.43, 8.83, 6.55], "O94": [5.42, 7.33, 10.21], "O96": [3.13, 11.01, 4.13], "O98": [1.81, 9.81, 1.58], "O100": [2.73, 4.65, 0.5], "O102": [5.02, 8.05, 6.58], "O103": [4.54, 5.71, 7.99], "O106": [3.85, 2.52, 2.17], "Au112": [2.16, 1.42, 3.06]}}, {"charge": "−1", "unpaired_electrons": 1, "carriers": "on or beside the defect", "lowest_of_the_charges_tried_at_fermi_levels": "above 2.25 eV and below 2.73 eV", "formation_energy_in_r2scan_ev": 9.75, "correction_included_in_hse06_ev": 0.0, "bonds_of_the_added_Au": "N at 1.99, O at 2.00, N at 2.26 Å", "atoms_with_most_spin": [{"atom": "N62", "spin": 0.43, "from_the_added_atom_angstrom": 2.3, "bonds": "Al at 1.85, Al at 1.85, Al at 1.90, Au at 2.26 Å"}, {"atom": "Au112", "spin": 0.35}], "unpaired_electrons_tried_in_either_method": [1], "starts": {"HSE06": 1, "r²SCAN": 17}, "largest_force_ev_per_angstrom": 0.023, "relaxed_positions_of_atoms_that_moved_over_0.15_angstrom": {"N62": [0.43, 0.64, 4.49], "N63": [1.23, 2.7, 1.83], "O65": [2.06, 2.78, 6.02], "O96": [3.04, 11.11, 4.27], "O98": [1.6, 9.94, 1.65], "Au112": [2.02, 1.37, 3.07]}}, {"charge": "−2", "unpaired_electrons": 0, "carriers": "on or beside the defect", "lowest_of_the_charges_tried_at_fermi_levels": "above 2.73 eV", "formation_energy_in_r2scan_ev": 11.93, "correction_included_in_hse06_ev": 0.26, "bonds_of_the_added_Au": "N at 2.03, N at 2.11 Å", "other_minima": [{"uncorrected_energy_over_this_in_hse06_ev": 0.16, "unpaired_electrons": 0}], "unpaired_electrons_tried_in_either_method": [0, 2], "starts": {"HSE06": 2, "r²SCAN": 12}, "largest_force_ev_per_angstrom": 0.03, "relaxed_positions_of_atoms_that_moved_over_0.15_angstrom": {"Al4": [3.68, 2.59, 6.24], "Al5": [0.47, 2.27, 5.59], "Al7": [3.0, 9.27, 7.59], "Al8": [0.77, 8.32, 2.11], "Al10": [4.78, 0.7, 4.57], "Al13": [9.89, 8.08, 4.63], "Al20": [2.82, 3.76, 1.92], "Al23": [1.87, 7.61, 5.33], "Al28": [6.85, 2.6, 5.82], "Al29": [2.77, 4.04, 8.86], "Al31": [1.95, 10.64, 5.32], "Al40": [1.68, 6.03, 0.43], "Al45": [3.14, 8.71, 0.78], "N50": [9.84, 7.74, 2.8], "N62": [0.42, 0.56, 4.78], "N63": [1.38, 2.75, 1.74], "O65": [1.94, 3.04, 6.21], "O70": [6.94, 3.35, 7.38], "O72": [2.88, 9.19, 5.11], "O87": [0.17, 8.7, 0.24], "O89": [1.59, 10.5, 7.08], "O90": [1.84, 7.96, 7.1], "O96": [3.23, 11.84, 5.03], "O98": [1.83, 9.76, 1.61], "O100": [2.84, 4.65, 0.39], "O102": [4.56, 8.49, 6.89], "O104": [5.35, 1.84, 5.71], "O105": [6.76, 3.57, 4.3], "O108": [0.77, 8.22, 4.1], "O111": [10.46, 1.83, 7.43], "Au112": [1.39, 1.16, 3.01]}}]}